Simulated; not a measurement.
{"formula": "CsKUCl6", "space_group": "P-31c", "property": "electric field gradients and quadrupole couplings", "method": {"name": "r²SCAN+U (U = 1 eV on uranium)", "program": "dft", "known_error": "In our tests on 74 crystals, none a known magnet or with a U, 83 quadrupole couplings lay typically 10% from the measured ones, but small ones can be far off, and in four salts with nearly degenerate d orbitals Fe's Mössbauer splittings were mostly 1.6 to 3 times too large."}, "notes": ["The gradients are for atoms at rest. Vzz is the tensor's principal value of largest size. A coupling is the size of eQVzz/h, for the isotope's tabulated quadrupole moment Q (Stone, IAEA, INDC(NDS)-0833, 2021).", "Spin–orbit coupling is left out, which can move the gradients at and beside U. In our tests it moved some heavy elements' by next to nothing, and Bi's in Bi₂Se₃ by over half.", "The gradients are those of the magnetic state, whose order, uneven filling of the orbitals or slight distortion can give a site a gradient or an asymmetry that the structure's symmetry forbids. Where it makes a site's atoms differ, the largest is given. An NQR line leaves out the hyperfine field of that order, which would split it.", "The remaining notes are on the crystal's structure and ground state.", "The ground state's moments on uranium are the spins alone, without the orbital moments that spin–orbit coupling brings. The real moments on uranium, and their order, may be quite different, or they may vanish.", "In our tests on UO₂, CeO₂ and CeF₃, the gap in r²SCAN+U was about 1 to 3 eV too narrow (against the measured gaps in Chen and Kaltsoyannis, J. Phys. Chem. C 126, 11426, 2022; Lukens et al., Chemical Science, 2023; and Itoh et al., Journal of Luminescence, 2009).", "With spin–orbit coupling a gap in r²SCAN+U is usually too narrow, so it needn't be nearer the real one than the gap without.", "r²SCAN+U can choose the wrong magnetic order, or give one to a crystal that really has none."], "caution": "The crystal's structure or ground state is in some doubt; see the notes after the results.", "values": {"sites": {"Cs": {"Vzz_1e21_V_per_m2": 0.45, "asymmetry": 0.0, "isotope": "133Cs", "quadrupole_coupling_size_MHz": 0.037, "highest_NQR_line_MHz": 0.008}, "K": {"Vzz_1e21_V_per_m2": 0.81, "asymmetry": 0.0, "isotope": "39K", "quadrupole_coupling_size_MHz": 1.18, "highest_NQR_line_MHz": 0.588}, "U": {"Vzz_1e21_V_per_m2": null}, "Cl": {"Vzz_1e21_V_per_m2": 4.07, "asymmetry": 0.23, "Vzz_axis": "towards a neighbouring U", "isotope": "35Cl", "quadrupole_coupling_size_MHz": 8.04, "highest_NQR_line_MHz": 4.06}}}, "structure": {"cell": {"a": 7.737, "c": 14.043}, "sites": [["Cs", "2b", 0, 0, 0], ["K", "2c", "1/3", "2/3", 0.25], ["U", "2d", "2/3", "1/3", 0.25], ["Cl", "12i", 0.048, 0.3961, 0.641]], "relaxed_in": "r²SCAN+U (U = 1 eV on uranium)", "starting_structure": "a calculated one from the Alexandria database"}, "ground_state": {"method": "r²SCAN+U", "program": "dft", "energy_above_hull_meV_per_atom": 29, "magnetic_order": "ferromagnetic", "kind_of_order_is_decided_in_this_method": false}, "notes_on_the_results": {"notes": ["In 10²¹ V/m², Vzz comes out as +8.28 (asymmetry 0.00) at U. That isn't given as a value, since the f shell may be partly filled, and this calculation can't be relied on for which of its orbitals are filled.", "By Löwdin's projections, Cl's p orbital along the axis of Vzz holds 1.74 electrons, and the two across it 1.85 each on average. These counts move charge from anions to cations, so they compare only between sites with like neighbours, and to about 0.03 electron. In our tests an imbalance of under 0.2 electron followed the gradient poorly.", "The remaining notes are on the crystal's structure and ground state.", "The magnetic order is undecided, since the lowest states are too close to rank with confidence. The spins lie 7.7 Å or more apart and hardly couple, so they would be paramagnetic at all but the lowest temperatures.", "The electrons with a U may settle in several states, and this is the lowest that a search found in this cell."]}, "run_times": {"this_property": ["r²SCAN+U single point with electric field gradients (18 atoms, 75 k-points, spin-polarised): 36 s on 16 vCPUs (Intel Xeon).", "r²SCAN+U single point (18 atoms, 75 k-points, spin-polarised): 66 s on 16 vCPUs (Intel Xeon).", "Together these used 27 vCPU-minutes."]}}